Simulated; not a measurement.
{"formula": "PtSe2", "space_group": "Cmcm", "property": "electric field gradients and quadrupole couplings", "method": {"name": "r²SCAN", "program": "dft", "known_error": "In our tests on 74 crystals, 83 quadrupole couplings of various elements lay typically 10% from the measured ones, and within 25% four times in five, though small ones can be far off."}, "notes": ["The gradients are for atoms at rest. Vzz is the tensor's principal value of largest size. A site's number counts its element's sites in the structure's order.", "Spin–orbit coupling is left out, which can move the gradients at and beside Pt. In our tests it moved some heavy elements' by next to nothing, and Bi's in Bi₂Se₃ by over half."], "structure": {"cell": {"a": 3.706, "b": 12.233, "c": 5.359}, "sites": [["Pt", "4c", 0, 0.1652, 0.25], ["Se", "4c", 0, 0.5287, 0.25], ["Se", "4c", 0, 0.8019, 0.25]], "relaxed_in": "r²SCAN", "starting_structure": "a calculated one from the Alexandria database"}, "values": {"sites": {"Pt": {"Vzz_1e21_V_per_m2": null}, "Se1": {"Vzz_1e21_V_per_m2": 18.7, "asymmetry": 0.05, "Vzz_axis": "along c"}, "Se2": {"Vzz_1e21_V_per_m2": 12.2, "asymmetry": 0.35, "Vzz_axis": "along c (towards a neighbouring Pt)"}}}, "ground_state": {"method": "r²SCAN", "program": "dft", "energy_above_hull_meV_per_atom": 113, "magnetic_order": "none"}, "notes_on_the_results": {"notes": ["In 10²¹ V/m², Vzz comes out as +9.14 (asymmetry 0.80) at Pt. That isn't given as a value, since it's what is left of large parts that cancel, on which our codes have disagreed.", "By Löwdin's projections, Se1's p orbital along the axis of Vzz holds 1.26 electrons, and the two across it 1.47 each on average; Se2's p orbital along the axis of Vzz holds 1.39 electrons, and the two across it 1.44 each on average. These counts move charge from anions to cations, so they compare only between sites with like neighbours, and to about 0.03 electron. In our tests such counts followed large changes of a gradient, but not always those of about 10%.", "The remaining notes are on the crystal's structure and ground state.", "The crystal lies 113 meV per atom above another structure of this formula, a measured one (COD 1539198) in space group P-3m1."]}, "run_times": {"this_property": ["r²SCAN single point with electric field gradients (6 atoms, 3,300 k-points): 16 s on 16 vCPUs (AMD EPYC).", "r²SCAN single point with electric field gradients (6 atoms, 1,512 k-points): 23 s on 4 vCPUs (AMD EPYC).", "r²SCAN single point (6 atoms, 756 k-points): 16 s on 4 vCPUs (AMD EPYC).", "Together these used 6.9 vCPU-minutes."]}}